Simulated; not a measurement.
{"formula": "YbOsF6", "space_group": "Fm-3m", "property": "Mössbauer parameters", "of": {"nucleus": "189Os"}, "method": {"name": "r²SCAN", "program": "dft", "known_error": "These runs use the DFT code's usual PAW data, as the ground state did."}, "notes": ["The parameters are for atoms at rest. Velocities are for the γ ray of 36.2 keV. The coupling is eQVzz, for the ground level's tabulated quadrupole moment Q of +860 mb (Stone, IAEA, INDC(NDS)-0833, 2021).", "The hyperfine field rests on the calculated magnetic order, leaves out its orbital and dipolar parts, which can be as large, and isn't given as a value. It has hardly been tested at this nucleus, and may be several times off.", "The isomer shift is against a source of ¹⁸⁹Ir, from the density at the nucleus by a straight line that is fitted to the measured shifts of 5 sites. So few sites, none of them in an alloy, make the known error itself unsure, and three of them are complex ions, which we calculated in salts of our own choice. We haven't compared this nucleus's calculated couplings with measured ones.", "Spin–orbit coupling is left out, which can move the gradients at and beside Yb and Os. In our tests it moved some heavy elements' by next to nothing, and Bi's in Bi₂Se₃ by over half.", "The gradients are those of the magnetic state, whose order, uneven filling of the orbitals or slight distortion can give a site a gradient or an asymmetry that the structure's symmetry forbids.", "The gradient at Os depends on how its open d shell is filled, which spin–orbit coupling, left out here, can change. In our tests on four salts of Fe with nearly degenerate d orbitals, the splittings were mostly 1.6 to 3 times too large.", "The remaining notes are on the crystal's structure and ground state.", "r²SCAN binds trivalent Yb too weakly, by about 0.6 eV for each Yb atom beyond its usual error, and divalent YbCl₂ by 0.4, in our tests against measurement. It also puts Yb's filled 4f levels too high, which narrows the gap of a compound of divalent Yb or closes it.", "The magnetic orders were compared without spin–orbit coupling, which is strong on Os, and can change which is lowest.", "r²SCAN can give a metal moments that are too large, or that the real one lacks, and can choose the wrong order."], "caution": "The crystal's structure or ground state is in some doubt; see the notes after the results.", "values": {"sites": {"Os": {"isomer_shift_mm_per_s": 2.58, "quadrupole_coupling_mm_per_s": -22.27, "Vzz_1e21_V_per_m2": -31.3, "asymmetry": 0.78, "Vzz_axis": "along ⟨110⟩", "contact_hyperfine_field_T": null}}}, "structure": {"cell": {"a": 8.346}, "sites": [["Yb", "4a", 0, 0, 0], ["Os", "4b", 0.5, 0.5, 0.5], ["F", "24e", 0.2621, 0, 0]], "relaxed_in": "r²SCAN", "starting_structure": "a calculated one from the Alexandria database"}, "ground_state": {"method": "r²SCAN", "program": "dft", "energy_above_hull_meV_per_atom": 155, "magnetic_order": "antiferromagnetic", "kind_of_order_is_decided_in_this_method": false}, "notes_on_the_results": {"notes": ["At Os the calculation gives a contact hyperfine field of size 68.3 T.", "By Löwdin's projections in the DFT code, Os's d orbitals hold 5.92 electrons, and dxy + dx²−y² − (dxz + dyz)/2 − dz² is −0.51, with z along the axis of Vzz. These counts move charge from anions to cations, so they compare only between sites with like neighbours, and to about 0.03 electron. A positive imbalance makes Vzz more positive, but uneven p orbitals, which aren't counted, often outweigh it.", "The structure's symmetry would allow no gradient at Os, but the magnetic order, or a distortion too slight to be shown, breaks that symmetry.", "The remaining notes are on the crystal's structure and ground state.", "In its magnetic order, a distortion strains the crystal by up to 0.7% and shifts atoms by up to 0.02 Å, which is averaged out in the structure that is given.", "With an open 4f shell on Yb, the crystal may really have a gap: in our tests r²SCAN left none in NaYbS₂, to which HSE06 gave 2.2 eV.", "Spin–orbit coupling takes the ground state's density of states at the Fermi level from 0.76 to 1.30 per eV per atom. So large a change may come from a sharp peak, and is then unreliable."]}, "run_times": {"this_property": ["r²SCAN single point with electric field gradients (32 atoms, 180 k-points, spin-polarised): 2.0 min on 16 vCPUs (Intel Xeon).", "r²SCAN single point with electric field gradients on a coarser k-mesh as a check (32 atoms, 96 k-points, spin-polarised): 84 s on 16 vCPUs (Intel Xeon).", "r²SCAN single point, with its SCF unconverged (32 atoms, 216 k-points, spin-polarised): 9.0 min on 16 vCPUs (Intel Xeon).", "r²SCAN single point (32 atoms, 216 k-points, spin-polarised): 12 min on 32 vCPUs (Intel Xeon).", "Together these used 9.9 vCPU-hours."]}}